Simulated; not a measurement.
{"formula": "Y2Fe2Rh3B4", "space_group": "Fmmm", "property": "electric field gradients and quadrupole couplings", "method": {"name": "r²SCAN", "program": "dft", "known_error": "In our tests on 74 crystals, none a known magnet or with a U, 83 quadrupole couplings lay typically 10% from the measured ones, but small ones can be far off, and in four salts with nearly degenerate d orbitals Fe's Mössbauer splittings were mostly 1.6 to 3 times too large."}, "notes": ["The gradients are for atoms at rest. Vzz is the tensor's principal value of largest size. A coupling is the size of eQVzz/h, for the isotope's tabulated quadrupole moment Q (Stone, IAEA, INDC(NDS)-0833, 2021). A site's number counts its element's sites in the structure's order.", "The gradients are those of the magnetic state, whose order, uneven filling of the orbitals or slight distortion can give a site a gradient or an asymmetry that the structure's symmetry forbids. Where it makes a site's atoms differ, the largest is given. An NQR line leaves out the hyperfine field of that order, which would split it.", "The remaining notes are on the crystal's structure and ground state.", "r²SCAN puts the magnetic metals Cr, Fe and Co too low in energy beside many of their compounds, so one that has been made can seem unstable, most of all where that element is among its competing phases.", "r²SCAN can give a metal moments that are too large, or that the real one lacks, and can choose the wrong order."], "caution": "Some of these results are doubtful; see the notes after them.", "values": {"sites": {"Y": {"Vzz_1e21_V_per_m2": 7.73, "asymmetry": 0.98}, "Fe": {"Vzz_1e21_V_per_m2": -7.44, "asymmetry": 0.35}, "Rh1": {"Vzz_1e21_V_per_m2": 4.18, "asymmetry": 0.99}, "Rh2": {"Vzz_1e21_V_per_m2": -8.34, "asymmetry": 0.9}, "B": {"Vzz_1e21_V_per_m2": 0.73, "asymmetry": 0.73, "Vzz_axis": "at 88° to its shortest bond (to Rh)", "isotope": "11B", "quadrupole_coupling_size_MHz": 0.716, "highest_NQR_line_MHz": 0.388}}}, "structure": {"cell": {"a": 5.299, "b": 9.724, "c": 11.282}, "sites": [["Y", "8i", 0, 0, 0.3563], ["Fe", "8e", 0.25, 0.25, 0], ["Rh", "4a", 0, 0, 0], ["Rh", "8f", 0.25, 0.25, 0.25], ["B", "16m", 0, 0.1635, 0.1262]], "relaxed_in": "r²SCAN", "starting_structure": "a calculated one from the Open Quantum Materials Database"}, "ground_state": {"method": "r²SCAN", "program": "dft", "energy_above_hull_meV_per_atom": 74, "magnetic_order": "antiferromagnetic"}, "notes_on_the_results": {"notes": ["By Löwdin's projections, B's p orbital along the axis of Vzz holds 0.85 electrons, and the two across it 0.91 each on average. These counts move charge from anions to cations, so they compare only between sites with like neighbours, and to about 0.03 electron. In our tests an imbalance of under 0.2 electron followed the gradient poorly.", "At Y, Fe, Rh1 and Rh2, a coarser mesh of k-points may change the gradient by up to a quarter, or by 0.04 × 10²¹ V/m² where it is small.", "Where the asymmetry is near 1, Vzz's sign and axis say little."]}, "run_times": {"this_property": ["r²SCAN single point with electric field gradients, 2 runs (22 atoms, spin-polarised): 60 s (375 k-points) and 70 s (800 k-points) on 16 vCPUs.", "r²SCAN single point (22 atoms, 384 k-points, spin-polarised): 65 s on 16 vCPUs (Intel Xeon).", "Together these used 52 vCPU-minutes."]}}